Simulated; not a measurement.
{"formula": "LaZrS3", "space_group": "Cmcm", "property": "band gap", "method": {"name": "HSE06, without phonons or spin–orbit coupling", "program": "dft", "known_error": "In our tests HSE06 closed several narrow gaps, of up to 0.3 eV, and an optical one of 0.75 eV. A zero can also be false where the real crystal has a lower symmetry."}, "notes": ["The calculation keeps the crystal's symmetry, so it could miss a gap that needs orbitals or charges to order, or atoms to pair."], "structure": {"cell": {"a": 3.822, "b": 12.279, "c": 9.485}, "sites": [["La", "4c", 0, 0.2483, 0.25], ["Zr", "4a", 0, 0, 0], ["S", "4c", 0, 0.9279, 0.25], ["S", "8f", 0, 0.3615, 0.5592]], "relaxed_in": "r²SCAN", "starting_structure": "a calculated one from the Open Quantum Materials Database"}, "values": {"band_gap_eV": 0.0}, "ground_state": {"method": "r²SCAN", "program": "dft", "energy_above_hull_meV_per_atom": 28, "band_gap_eV": 0.0, "magnetic_order": "none"}, "run_times": {"this_property": ["HSE06 single point with band energies (10 atoms, 96 k-points, bands at 6 k-points): 26 s on 16 vCPUs (AMD EPYC)."]}}